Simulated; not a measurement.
{"reaction": "GeCl3(NMe2) → GeCl3 + NMe2", "what": "Loss of NMe2 from trichloro(dimethylamino)germane as a radical, in the gas", "ligands": {"NMe2": "dimethylamido"}, "about": "Each species is calculated as one uncharged molecule in vacuum, in its lowest form found, whatever its form in a real solid, liquid or vapour. Molecules are chosen to fill series, and some have never been made.", "series": ["Loss of NMe2 from MCl3(NMe2) as a radical, in the gas", "Loss of X from GeCl3X as a radical, in the gas", "Loss of NMe2 from Ge(NMe2)Z3 as a radical, in the gas", "Loss of NMe2 from Ge(NMe2)ₙCl₄₋ₙ as a radical, in the gas"], "method": {"program": "The DFT code, in Gaussian basis sets, with all electrons and scalar relativity (X2C).", "structures": "Shapes, conformers and spins were searched with the learned potential OrbMol-v2. The lowest few of each spin were then relaxed in PBE0-D3(BJ), which also gave the harmonic vibrations. That used x2c-TZVPPall on C and H, and the energies' basis on other atoms.", "energies": "Single points on those structures, each with a search for lower electronic states, in x2c-TZVPPall (quadruple zeta from K on) with added diffuse functions, and with no counterpoise correction. Open shells are unrestricted, and so is a singlet where that lowers it. Each species has the spin that is lowest in ωB97M-V, which is the main method. ωB97M(2) is a double hybrid.", "CCSD(T)": "On restricted Hartree–Fock orbitals, in x2c-TZVPPall, plus MP2's change on going to x2c-QZVPPall with added diffuse functions. Hf to Hg instead have cc-pwCVTZ-PP and cc-pwCVQZ-PP, with core potentials. The valence is correlated, with any shells just under it, and the rest is frozen. It isn't extrapolated to a complete basis.", "thermal_terms": "An ideal gas at 1 bar, of rigid rotors with PBE0-D3(BJ)'s unscaled harmonic vibrations. The entropy of modes under about 100 cm⁻¹ is damped by Grimme's formula. Only one conformer counts, so entropies and free energies of floppy molecules are rough. All the methods share these terms, and the spin–orbit shift.", "charges_and_bond_orders": "Intrinsic charges and spin populations come from the DFT code's own form of intrinsic atomic orbitals, and bond orders are Wiberg–Mayer indices in similar orbitals.", "spin_orbit_coupling": "Only degenerate radicals' first-order lowering is counted, from their PBE0 orbitals, or for a free atom from the DFT code's built-in PBE atom."}, "check_against_measurements": "This reaction counts as unchecked, as the check had too few cases like it. On 36 measured main-group bond enthalpies (nearly all to H, halogens or alkyls, and none of them to Ga or In), ωB97M-V is off by a mean of 10 kJ/mol (3.1%), and passes the marks that were set beforehand.", "check_of_the_search": "Of 139 random reactions that were searched again, with 2.5 times the effort and other random starts, 0 of 263 species and 2 of 32 saddles came out over 4 kJ/mol lower. The largest fall in a barrier was 41 kJ/mol (13%). The reaction enthalpies moved by a mean of 0.1 kJ/mol (0.04%). That leaves out 1 whose repeat hadn't ended.", "products_less_reactants": {"enthalpy_at_298_K_kJ_per_mol": {"ωB97M-V": 297.7, "PBE0-D3(BJ)": 284.5, "r²SCAN-D4": 268.7, "ωB97M(2)": 314.9, "CCSD(T)": 316.3}, "agreement": "The 5 values agree on its sign. They span 48 kJ/mol, or 16% of ωB97M-V's.", "its_parts_kJ_per_mol": {"ωB97M-V electronic energy": 310.9, "spin–orbit shift": 0.0, "PBE0-D3(BJ) zero-point energy": -15.6, "heating to 298 K": 2.4}, "PBE0-D3(BJ)_entropy_at_298_K_J_per_mol_K": 190, "ωB97M-V_Gibbs_energy_at_1_bar_kJ_per_mol": {"298 K": 241, "500 K": 202, "700 K": 164}, "D3(BJ)_dispersion's_part_of_PBE0's_value_kJ_per_mol": 15.8}, "the_broken_bond_in_PBE0-D3(BJ)": {"ligand": "NMe2", "distances_Å": {"Ge–N": 1.799}, "bond_order": 0.88, "relaxed_force_constant_N_per_m": 343, "ligand's_intrinsic_charge_e": -0.23, "ligand's_Bader_charge_e": -0.43, "electronic_energy_to_part_the_unrelaxed_fragments_kJ_per_mol": 301, "their_relaxation_afterwards_kJ_per_mol": {"the rest": -1, "the ligand": -3}}, "ceilings_on_the_rate": {"method": "A rough ceiling, as no path was searched: the equilibrium constant, times the rate at which the two products would rejoin if every collision of hard spheres 5 Å across did so, and at most kT/h. A barrier to rejoining, a change of spin or the need to line up makes the real rate lower, perhaps by powers of ten. It's the forward rate alone, in the high-pressure limit, so a small molecule at a reactor's pressure can be far slower, and a surface far faster. The rates aren't checked against measurements, and an error of 10 kJ/mol changes one 8-fold at 300 °C. The methods share their entropies, whose error can be tenfold too, and isn't in the spread.", "200 °C": {"log10_of_the_rate_per_s": {"ωB97M-V": -13.1, "PBE0-D3(BJ)": -11.6, "r²SCAN-D4": -9.9, "ωB97M(2)": -15.0, "CCSD(T)": -15.1}, "spread_across_methods_in_powers_of_ten": 5.3, "in_ωB97M-V": {"set_by": "the products' parting", "ΔH_kJ_per_mol": 296, "log10_of_the_prefactor_of_exp(−ΔH/RT)_per_s": 19.7}}, "300 °C": {"log10_of_the_rate_per_s": {"ωB97M-V": -7.4, "PBE0-D3(BJ)": -6.2, "r²SCAN-D4": -4.7, "ωB97M(2)": -8.9, "CCSD(T)": -9.1}, "spread_across_methods_in_powers_of_ten": 4.3, "in_ωB97M-V": {"set_by": "the products' parting", "ΔH_kJ_per_mol": 295, "log10_of_the_prefactor_of_exp(−ΔH/RT)_per_s": 19.6}}, "400 °C": {"log10_of_the_rate_per_s": {"ωB97M-V": -3.4, "PBE0-D3(BJ)": -2.3, "r²SCAN-D4": -1.1, "ωB97M(2)": -4.7, "CCSD(T)": -4.8}, "spread_across_methods_in_powers_of_ten": 3.7, "in_ωB97M-V": {"set_by": "the products' parting", "ΔH_kJ_per_mol": 294, "log10_of_the_prefactor_of_exp(−ΔH/RT)_per_s": 19.5}}}, "species": [{"species": "GeCl3(NMe2)", "name": "trichloro(dimethylamino)germane", "formula": "C2H6Cl3GeN", "spin": "singlet", "starts_relaxed": {"by the learned potential": 16, "by DFT, until clearly higher": 1}, "in_PBE0-D3(BJ)": {"bonds_to_the_centre": [{"ligand": "Cl", "count": 1, "distances_Å": {"Ge–Cl": 2.145}, "bond_order": 0.83, "relaxed_force_constant_N_per_m": 238, "ligand's_intrinsic_charge_e": -0.31}, {"ligand": "Cl", "count": 2, "distances_Å": {"Ge–Cl": 2.123}, "bond_order": 0.89, "relaxed_force_constant_N_per_m": 264, "ligand's_intrinsic_charge_e": -0.28}, {"ligand": "NMe2", "count": 1, "distances_Å": {"Ge–N": 1.799}, "bond_order": 0.88, "relaxed_force_constant_N_per_m": 343, "ligand's_intrinsic_charge_e": -0.23}], "angles_degrees": {"Cl–Ge–Cl": [107, 110], "Cl–Ge–N": [109, 114]}, "centre's_charge_e": {"intrinsic": 1.11, "Bader": 2.03}, "dipole_moment_D": 2.66, "highest_filled_level_eV": -7.3, "orbital_gap_eV": 5.75, "zero_point_energy_kJ_per_mol": 228.1, "entropy_at_298_K_J_per_mol_K": 425, "strongest_harmonic_infrared_bands_[cm⁻¹,km/mol]": [[430, 86], [450, 88], [987, 92], [1220, 60], [3000, 117]], "atoms_Å": "Ge 0.000 0.000 0.000; Cl 0.564 -0.898 1.864; Cl -2.095 -0.268 -0.216; Cl 0.441 2.072 0.144; C 2.260 -0.418 -1.549; N 0.841 -0.691 -1.433; C 0.485 -2.045 -1.811; H 2.559 -0.543 -2.594; H 2.874 -1.091 -0.936; H 2.477 0.611 -1.262; H -0.590 -2.199 -1.714; H 0.751 -2.200 -2.860; H 1.004 -2.804 -1.211"}}, {"species": "GeCl3", "name": "germanium trichloride", "formula": "Cl3Ge", "spin": "doublet", "⟨S²⟩_in_ωB97M-V": 0.754, "starts_relaxed": {"by the learned potential": 16, "by DFT, until clearly higher": 3}, "in_PBE0-D3(BJ)": {"bonds_to_the_centre": [{"ligand": "Cl", "count": 3, "distances_Å": {"Ge–Cl": 2.149}, "bond_order": 0.96, "relaxed_force_constant_N_per_m": 230, "ligand's_intrinsic_charge_e": -0.26}], "angles_degrees": {"Cl–Ge–Cl": [109]}, "centre's_charge_e": {"intrinsic": 0.78, "Bader": 1.49}, "centre's_intrinsic_spin_population": 0.59, "dipole_moment_D": 1.15, "highest_filled_level_eV": -7.64, "orbital_gap_eV": 2.95, "zero_point_energy_kJ_per_mol": 9.8, "entropy_at_298_K_J_per_mol_K": 336, "strongest_harmonic_infrared_bands_[cm⁻¹,km/mol]": [[128, 3], [162, 4], [379, 9], [418, 183]], "atoms_Å": "Ge 0.000 0.000 0.000; Cl 1.586 -1.138 -0.899; Cl 0.638 2.044 0.179; Cl -0.378 -0.783 1.965"}}, {"species": "NMe2", "name": "dimethylaminyl radical", "formula": "C2H6N", "smiles": "C[N]C", "spin": "doublet", "⟨S²⟩_in_ωB97M-V": 0.754}], "run_times": ["search over shapes, conformers and spins, with the learned potential OrbMol-v2, 3 runs (4 to 13 atoms): 11 to 47 s each on 4 vCPUs (AMD EPYC).", "PBE0-D3(BJ) relaxations and vibrations, in the DFT code (13 atoms): 153 s on 8 vCPUs (AMD EPYC).", "single points in four functionals, with PBE0's charges and bond orders, in the DFT code (13 atoms): 85 s on 8 vCPUs (AMD EPYC).", "PBE0-D3(BJ) relaxations and vibrations, in the DFT code, 2 runs (4 to 9 atoms): 16 to 241 s each on 4 vCPUs (AMD EPYC).", "single points in four functionals, with PBE0's charges and bond orders, in the DFT code, 2 runs (4 to 9 atoms): 31 to 41 s each on 4 vCPUs (AMD EPYC).", "CCSD(T) in a triple-zeta basis, and MP2 in a quadruple-zeta one, in the DFT code (13 atoms): 193 s on 16 vCPUs (AMD EPYC).", "CCSD(T) in a triple-zeta basis, and MP2 in a quadruple-zeta one, in the DFT code, 2 runs (4 to 9 atoms): 28 to 48 s each on 8 vCPUs (AMD EPYC).", "PBE0-D3(BJ) single points of the two unrelaxed fragments, in the DFT code (4 atoms): 9 s on 4 vCPUs (AMD EPYC)."]}